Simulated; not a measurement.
{"series": "Ions by the loss of Cl from MCl2(NiPr2), in the gas", "what_changes": "the central atom, M", "about": "These values are gathered from the members' own records, and the series may have further members that aren't given here. A pair of members is compared in the methods that have both. The methods disagree on it if two put it in opposite orders, each by more than any stated margin, and it's otherwise too close to tell if one is within that margin. Signs are counted likewise. A percentage is null where the mean size is within the margin. Agreement between methods doesn't show that they're right.", "quantities": [{"quantity": "the threshold at 0 K of dissociative attachment, with the electron on what is lost, in eV", "methods_and_checks": ["A threshold is the least energy that an electron has to bring for the parts at rest, with no barrier or resonance calculated, and a negative one means that the step gives out energy. Single points in PySCF, in a triple-zeta basis with diffuse functions (quadruple zeta for CCSD(T)), on ωB97X-D3(BJ) structures, with a shared spin–orbit shift and, unless the value is vertical, zero-point energy. A member may never have been made. Each ion has the lowest form that any start reached. Other isomers weren't searched for, and may lie lower. Thresholds of attachment aren't checked against measurements."], "members": [{"member": "e⁻ + ScCl2(NiPr2) → ScCl(NiPr2) + Cl⁻", "note": "ScCl2(NiPr2) has 2 further Sc–C contacts at a bonding distance (2.78, 2.79 Å). ScCl(NiPr2) has 1 further Sc–C contact at a bonding distance (2.53 Å).", "ωB97M-V": 1.78, "PBE0-D3(BJ)": 1.8, "r²SCAN-D4": 1.8, "B2GP-PLYP-D3(BJ)": 1.97}, {"member": "e⁻ + YCl2(NiPr2) → YCl(NiPr2) + Cl⁻", "note": "YCl2(NiPr2) has 2 further Y–C contacts at a bonding distance (2.89 Å). YCl(NiPr2) has 1 further Y–C contact at a bonding distance (2.80 Å).", "ωB97M-V": 1.96, "PBE0-D3(BJ)": 1.88, "r²SCAN-D4": 1.85, "B2GP-PLYP-D3(BJ)": 1.98}, {"member": "e⁻ + LaCl2(NiPr2) → LaCl(NiPr2) + Cl⁻", "note": "LaCl2(NiPr2) has 2 further La–C contacts at a bonding distance (3.07 Å). LaCl(NiPr2) has 1 further La–C contact at a bonding distance (2.98 Å).", "ωB97M-V": 1.88, "PBE0-D3(BJ)": 1.77, "r²SCAN-D4": 1.71, "B2GP-PLYP-D3(BJ)": 1.86}, {"member": "e⁻ + BCl2(NiPr2) → BCl(NiPr2) + Cl⁻", "ωB97M-V": 1.57, "PBE0-D3(BJ)": 1.44, "r²SCAN-D4": 1.31, "B2GP-PLYP-D3(BJ)": 1.48}, {"member": "e⁻ + AlCl2(NiPr2) → AlCl(NiPr2) + Cl⁻", "ωB97M-V": 1.62, "PBE0-D3(BJ)": 1.45, "r²SCAN-D4": 1.42, "B2GP-PLYP-D3(BJ)": 1.54}, {"member": "e⁻ + GaCl2(NiPr2) → GaCl(NiPr2) + Cl⁻", "ωB97M-V": 0.78, "PBE0-D3(BJ)": 0.77, "r²SCAN-D4": 0.71, "B2GP-PLYP-D3(BJ)": 0.82}, {"member": "e⁻ + InCl2(NiPr2) → InCl(NiPr2) + Cl⁻", "ωB97M-V": 0.27, "PBE0-D3(BJ)": 0.17, "r²SCAN-D4": 0.05, "B2GP-PLYP-D3(BJ)": 0.22}, {"member": "e⁻ + SiCl2(NiPr2) → SiCl(NiPr2) + Cl⁻", "ωB97M-V": -0.96, "PBE0-D3(BJ)": -0.65, "r²SCAN-D4": -0.58, "B2GP-PLYP-D3(BJ)": -0.8}, {"member": "e⁻ + PCl2(NiPr2) → PCl(NiPr2) + Cl⁻", "ωB97M-V": 0.0, "PBE0-D3(BJ)": -0.03, "r²SCAN-D4": -0.12, "B2GP-PLYP-D3(BJ)": -0.06}, {"member": "e⁻ + AsCl2(NiPr2) → AsCl(NiPr2) + Cl⁻", "ωB97M-V": -0.24, "PBE0-D3(BJ)": -0.2, "r²SCAN-D4": -0.26, "B2GP-PLYP-D3(BJ)": -0.22}, {"member": "e⁻ + SbCl2(NiPr2) → SbCl(NiPr2) + Cl⁻", "ωB97M-V": -0.07, "PBE0-D3(BJ)": -0.02, "r²SCAN-D4": -0.05, "B2GP-PLYP-D3(BJ)": -0.01}], "agreement": {"margin": 0.05, "all methods": {"on_each_member's_sign": {"agree": 8, "disagree": 0, "too_close_to_tell": 3}, "on_each_pair's_order": {"agree": 51, "disagree": 2, "too_close_to_tell": 2}}, "PBE0-D3(BJ) against ωB97M-V": {"on_each_member's_sign": {"agree": 9, "disagree": 0, "too_close_to_tell": 2}, "on_each_pair's_order": {"agree": 52, "disagree": 0, "too_close_to_tell": 3}, "mean_difference": -0.0191, "mean_absolute_difference_as_percent_of_the_mean_size": 9.4, "mean_absolute_difference_in_changes_between_members_as_percent_of_their_mean_size": 11.7}, "r²SCAN-D4 against ωB97M-V": {"on_each_member's_sign": {"agree": 8, "disagree": 0, "too_close_to_tell": 3}, "on_each_pair's_order": {"agree": 51, "disagree": 2, "too_close_to_tell": 2}, "mean_difference": -0.0682, "mean_absolute_difference_as_percent_of_the_mean_size": 14.3, "mean_absolute_difference_in_changes_between_members_as_percent_of_their_mean_size": 15.6}, "B2GP-PLYP-D3(BJ) against ωB97M-V": {"on_each_member's_sign": {"agree": 9, "disagree": 0, "too_close_to_tell": 2}, "on_each_pair's_order": {"agree": 51, "disagree": 1, "too_close_to_tell": 3}, "mean_difference": 0.0173, "mean_absolute_difference_as_percent_of_the_mean_size": 7.1, "mean_absolute_difference_in_changes_between_members_as_percent_of_their_mean_size": 8.9}}}, {"quantity": "the threshold at 0 K of dissociative ionisation, in eV", "methods_and_checks": ["A threshold is the least energy that an electron has to bring for the parts at rest, with no barrier or resonance calculated, and a negative one means that the step gives out energy. Single points in PySCF, in a triple-zeta basis with diffuse functions (quadruple zeta for CCSD(T)), on ωB97X-D3(BJ) structures, with a shared spin–orbit shift and, unless the value is vertical, zero-point energy. A member may never have been made. Each ion has the lowest form that any start reached. Other isomers weren't searched for, and may lie lower. The check that follows covers only the members that are marked as within it. On 16 measured thresholds of dissociative ionisation (of halomethanes, three hydrides and three carbonyls), ωB97M-V is off by a mean of 0.25 eV (2.1%), which passes the limit of 3% that was set beforehand, as do its trends."], "members": [{"member": "e⁻ + ScCl2(NiPr2) → ScCl(NiPr2)⁺ (rearranged) + Cl + 2 e⁻", "note": "ScCl2(NiPr2) has 2 further Sc–C contacts at a bonding distance (2.78, 2.79 Å). ScCl(NiPr2)⁺ has 1 new Sc–C contact at a bonding distance (2.67 Å). So this value isn't comparable with an intact ion's.", "ωB97M-V": 10.99, "PBE0-D3(BJ)": 10.89, "r²SCAN-D4": 10.92, "B2GP-PLYP-D3(BJ)": 11.0}, {"member": "e⁻ + YCl2(NiPr2) → YCl(NiPr2)⁺ (rearranged) + Cl + 2 e⁻", "note": "YCl2(NiPr2) has 2 further Y–C contacts at a bonding distance (2.89 Å). YCl(NiPr2)⁺ has 1 new Y–C contact at a bonding distance (2.79 Å). So this value isn't comparable with an intact ion's.", "ωB97M-V": 10.81, "PBE0-D3(BJ)": 10.68, "r²SCAN-D4": 10.72, "B2GP-PLYP-D3(BJ)": 10.78}, {"member": "e⁻ + LaCl2(NiPr2) → LaCl(NiPr2)⁺ + Cl + 2 e⁻", "note": "LaCl2(NiPr2) has 2 further La–C contacts at a bonding distance (3.07 Å).", "ωB97M-V": 10.26, "PBE0-D3(BJ)": 10.16, "r²SCAN-D4": 10.18, "B2GP-PLYP-D3(BJ)": 10.24}, {"member": "e⁻ + BCl2(NiPr2) → BCl(NiPr2)⁺ + Cl + 2 e⁻", "ωB97M-V": 10.91, "PBE0-D3(BJ)": 10.92, "r²SCAN-D4": 10.88, "B2GP-PLYP-D3(BJ)": 10.84}, {"member": "e⁻ + AlCl2(NiPr2) → AlCl(NiPr2)⁺ + Cl + 2 e⁻", "ωB97M-V": 11.27, "PBE0-D3(BJ)": 11.19, "r²SCAN-D4": 11.25, "B2GP-PLYP-D3(BJ)": 11.27}, {"member": "e⁻ + GaCl2(NiPr2) → GaCl(NiPr2)⁺ + Cl + 2 e⁻", "ωB97M-V": 10.84, "PBE0-D3(BJ)": 10.76, "r²SCAN-D4": 10.8, "B2GP-PLYP-D3(BJ)": 10.81}, {"member": "e⁻ + InCl2(NiPr2) → InCl(NiPr2)⁺ + Cl + 2 e⁻", "ωB97M-V": 10.49, "PBE0-D3(BJ)": 10.37, "r²SCAN-D4": 10.39, "B2GP-PLYP-D3(BJ)": 10.39}, {"member": "e⁻ + PCl2(NiPr2) → PCl(NiPr2)⁺ + Cl + 2 e⁻", "ωB97M-V": 9.88, "PBE0-D3(BJ)": 9.9, "r²SCAN-D4": 9.85, "B2GP-PLYP-D3(BJ)": 9.72}, {"member": "e⁻ + AsCl2(NiPr2) → AsCl(NiPr2)⁺ + Cl + 2 e⁻", "ωB97M-V": 9.92, "PBE0-D3(BJ)": 9.89, "r²SCAN-D4": 9.84, "B2GP-PLYP-D3(BJ)": 9.73}, {"member": "e⁻ + SbCl2(NiPr2) → SbCl(NiPr2)⁺ + Cl + 2 e⁻", "ωB97M-V": 10.17, "PBE0-D3(BJ)": 10.09, "r²SCAN-D4": 10.06, "B2GP-PLYP-D3(BJ)": 9.95}], "agreement": {"margin": 0.05, "all methods": {"on_each_member's_sign": {"agree": 10, "disagree": 0}, "on_each_pair's_order": {"agree": 41, "disagree": 0, "too_close_to_tell": 4}}, "PBE0-D3(BJ) against ωB97M-V": {"on_each_member's_sign": {"agree": 10, "disagree": 0}, "on_each_pair's_order": {"agree": 42, "disagree": 0, "too_close_to_tell": 3}, "mean_difference": -0.069, "mean_absolute_difference_as_percent_of_the_mean_size": 0.7, "mean_absolute_difference_in_changes_between_members_as_percent_of_their_mean_size": 10.4}, "r²SCAN-D4 against ωB97M-V": {"on_each_member's_sign": {"agree": 10, "disagree": 0}, "on_each_pair's_order": {"agree": 42, "disagree": 0, "too_close_to_tell": 3}, "mean_difference": -0.065, "mean_absolute_difference_as_percent_of_the_mean_size": 0.6, "mean_absolute_difference_in_changes_between_members_as_percent_of_their_mean_size": 6.7}, "B2GP-PLYP-D3(BJ) against ωB97M-V": {"on_each_member's_sign": {"agree": 10, "disagree": 0}, "on_each_pair's_order": {"agree": 42, "disagree": 0, "too_close_to_tell": 3}, "mean_difference": -0.081, "mean_absolute_difference_as_percent_of_the_mean_size": 0.8, "mean_absolute_difference_in_changes_between_members_as_percent_of_their_mean_size": 16.9}}}, {"quantity": "the threshold at 0 K of dissociative attachment, with the electron on what remains, in eV", "methods_and_checks": ["A threshold is the least energy that an electron has to bring for the parts at rest, with no barrier or resonance calculated, and a negative one means that the step gives out energy. Single points in PySCF, in a triple-zeta basis with diffuse functions (quadruple zeta for CCSD(T)), on ωB97X-D3(BJ) structures, with a shared spin–orbit shift and, unless the value is vertical, zero-point energy. A member may never have been made. Each ion has the lowest form that any start reached. Other isomers weren't searched for, and may lie lower. Thresholds of attachment aren't checked against measurements."], "members": [{"member": "e⁻ + ScCl2(NiPr2) → ScCl(NiPr2)⁻ (rearranged) + Cl", "note": "ScCl2(NiPr2) has 2 further Sc–C contacts at a bonding distance (2.78, 2.79 Å). ScCl(NiPr2)⁻ has 1 stretched or broken Sc–C bond (3.90 Å). So this value isn't comparable with an intact ion's.", "ωB97M-V": 4.58, "PBE0-D3(BJ)": 4.6, "r²SCAN-D4": 4.63, "B2GP-PLYP-D3(BJ)": 4.67}, {"member": "e⁻ + YCl2(NiPr2) → YCl(NiPr2)⁻ (rearranged) + Cl", "note": "YCl2(NiPr2) has 2 further Y–C contacts at a bonding distance (2.89 Å). YCl(NiPr2)⁻ has 1 stretched or broken Y–C bond (3.77 Å). So this value isn't comparable with an intact ion's.", "ωB97M-V": 4.56, "PBE0-D3(BJ)": 4.57, "r²SCAN-D4": 4.7, "B2GP-PLYP-D3(BJ)": 4.56}, {"member": "e⁻ + LaCl2(NiPr2) → LaCl(NiPr2)⁻ + Cl", "note": "LaCl2(NiPr2) has 2 further La–C contacts at a bonding distance (3.07 Å).", "ωB97M-V": 4.68, "PBE0-D3(BJ)": 4.62, "r²SCAN-D4": 4.56, "B2GP-PLYP-D3(BJ)": 4.61}, {"member": "e⁻ + BCl2(NiPr2) → BCl(NiPr2)⁻ + Cl", "ωB97M-V": 4.56, "PBE0-D3(BJ)": 4.63, "r²SCAN-D4": 4.59, "B2GP-PLYP-D3(BJ)": 4.6}, {"member": "e⁻ + AlCl2(NiPr2) → AlCl(NiPr2)⁻ + Cl", "ωB97M-V": 3.37, "PBE0-D3(BJ)": 3.35, "r²SCAN-D4": 3.47, "B2GP-PLYP-D3(BJ)": 3.42}, {"member": "e⁻ + GaCl2(NiPr2) → GaCl(NiPr2)⁻ + Cl", "ωB97M-V": 2.05, "PBE0-D3(BJ)": 2.12, "r²SCAN-D4": 2.12, "B2GP-PLYP-D3(BJ)": 2.13}, {"member": "e⁻ + InCl2(NiPr2) → InCl(NiPr2)⁻ + Cl", "ωB97M-V": 1.31, "PBE0-D3(BJ)": 1.3, "r²SCAN-D4": 1.28, "B2GP-PLYP-D3(BJ)": 1.22}, {"member": "e⁻ + PCl2(NiPr2) → PCl(NiPr2)⁻ + Cl", "ωB97M-V": 2.24, "PBE0-D3(BJ)": 2.29, "r²SCAN-D4": 2.27, "B2GP-PLYP-D3(BJ)": 2.2}, {"member": "e⁻ + AsCl2(NiPr2) → AsCl(NiPr2)⁻ + Cl", "ωB97M-V": 1.84, "PBE0-D3(BJ)": 1.94, "r²SCAN-D4": 1.94, "B2GP-PLYP-D3(BJ)": 1.87}, {"member": "e⁻ + SbCl2(NiPr2) → SbCl(NiPr2)⁻ + Cl", "ωB97M-V": 1.91, "PBE0-D3(BJ)": 1.99, "r²SCAN-D4": 2.04, "B2GP-PLYP-D3(BJ)": 1.96}], "agreement": {"margin": 0.05, "all methods": {"on_each_member's_sign": {"agree": 10, "disagree": 0}, "on_each_pair's_order": {"agree": 38, "disagree": 4, "too_close_to_tell": 3}}, "PBE0-D3(BJ) against ωB97M-V": {"on_each_member's_sign": {"agree": 10, "disagree": 0}, "on_each_pair's_order": {"agree": 38, "disagree": 0, "too_close_to_tell": 7}, "mean_difference": 0.031, "mean_absolute_difference_as_percent_of_the_mean_size": 1.6, "mean_absolute_difference_in_changes_between_members_as_percent_of_their_mean_size": 3.9}, "r²SCAN-D4 against ωB97M-V": {"on_each_member's_sign": {"agree": 10, "disagree": 0}, "on_each_pair's_order": {"agree": 39, "disagree": 2, "too_close_to_tell": 4}, "mean_difference": 0.05, "mean_absolute_difference_as_percent_of_the_mean_size": 2.6, "mean_absolute_difference_in_changes_between_members_as_percent_of_their_mean_size": 5.7}, "B2GP-PLYP-D3(BJ) against ωB97M-V": {"on_each_member's_sign": {"agree": 10, "disagree": 0}, "on_each_pair's_order": {"agree": 39, "disagree": 1, "too_close_to_tell": 5}, "mean_difference": 0.014, "mean_absolute_difference_as_percent_of_the_mean_size": 1.7, "mean_absolute_difference_in_changes_between_members_as_percent_of_their_mean_size": 4.6}}}]}